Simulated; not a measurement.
{"formula": "K2Cd(O2)(SeO4)2", "space_group": "P-1", "property": "a calculation that gave no result", "of": {"calculation": "magnetocrystalline anisotropy", "settings": {"functional": "r2SCAN", "self-consistent": false}}, "method": {"name": "magnetocrystalline anisotropy, for the crystal as relaxed in r²SCAN", "program": "dft"}, "notes": ["The remaining notes are on the crystal's structure and ground state.", "Where the moments lie on non-metals, the gap in r²SCAN can be far narrower than a hybrid functional's.", "r²SCAN can choose the wrong magnetic order, or give one to a crystal that really has none."], "caution": "The crystal's structure or ground state is in some doubt; see the notes after the results.", "structure": {"cell": {"a": 5.25, "b": 6.93, "c": 7.323, "alpha": 75.01, "beta": 81.75, "gamma": 70.33}, "sites": [["K", "2i", 0.3382, 0.3268, 0.3258], ["Cd", "1a", 0, 0, 0], ["Se", "2i", 0.343, 0.2806, 0.8172], ["O", "2i", 0.0922, 0.9876, 0.4404], ["O", "2i", 0.1554, 0.262, 0.02], ["O", "2i", 0.2257, 0.5025, 0.6644], ["O", "2i", 0.336, 0.0812, 0.7345], ["O", "2i", 0.3489, 0.7336, 0.1396]], "relaxed_in": "r²SCAN", "starting_structure": "a calculated one from the Alexandria database"}, "ground_state": {"method": "r²SCAN", "program": "dft", "energy_above_hull_meV_per_atom": 17, "magnetic_order": "ferromagnetic", "kind_of_order_is_decided_in_this_method": false}, "notes_on_the_results": {"notes": ["The anisotropy is not settled, since second variation couldn't be solved, and self-consistent runs alone aren't made for an order of so low a symmetry. The finest k-mesh has 48 points, with a smearing of 0.05 eV.", "The remaining notes are on the crystal's structure and ground state.", "The magnetic order is undecided, since the lowest states are too close to rank with confidence.", "The gap depends on the order: in r²SCAN and on the same k-points, another state, with opposed spins and no net moment, has a gap that is 0.06 eV wider."]}, "run_times": {"this_calculation": ["r²SCAN single point with force-theorem magnetic anisotropy, stopped by an error (15 atoms, 48 k-points, spin-polarised): 46 s on 16 vCPUs (Intel Xeon).", "r²SCAN single point (15 atoms, 48 k-points, spin-polarised): 12 s on 16 vCPUs (Intel Xeon).", "pymatgen, Ewald sums of magnetic dipoles: 1 s on 4 vCPUs (Intel Xeon).", "Together these used 16 vCPU-minutes."]}}